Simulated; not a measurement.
{"formula": "KNiIO6", "space_group": "P312", "property": "relaxed structure and formation energy", "method": {"name": "r²SCAN", "program": "dft", "known_error": "On oxides and halides in our tests, it missed measured formation enthalpies by 0.07 eV per atom and volumes by 1% on average. Its competing phases and elements may have used any of our builds. Put on one zero, their energies agreed within 0.13 meV per atom in nine of ten, but about one magnetic run in fifty ended in another state."}, "notes": ["A learned potential took the relaxation's first steps, and DFT finished it. No distortion of lower symmetry was looked for, except any that an order of spins or orbitals brings, so the crystal may be unstable against one.", "The values with spin–orbit coupling rest on a further run, with no atom moved. All the others leave it out.", "The hull is built from a list of measured and predicted phases of these elements, in the same method. Most of those were relaxed by a learned potential and then loosely by DFT, which in a few left the potential's cell as it was.", "In our tests the cohesive energies of 22 transition metals missed by 0.4 eV per atom on average, and a compound carries its elements' errors in proportion.", "Our list of phases has no other structure of this formula, so none was compared.", "The gap in r²SCAN is typically 20 to 30% too narrow, by our tests."], "values": {"formation_energy_eV_per_atom": -0.864, "energy_above_hull_meV_per_atom": 0, "cohesive_energy_eV_per_atom": 3.51, "band_gap_eV": 1.77, "gap_is_direct": true, "least_direct_gap_eV": 1.77, "density_g_per_cm3": 4.12, "volume_Å3_per_atom": 14.35, "magnetic_order": "none", "formation_energy_with_spin_orbit_eV_per_atom": -0.855, "band_gap_with_spin_orbit_eV": 1.74, "least_direct_gap_with_spin_orbit_eV": 1.74, "dimensions_of_bonding": 3, "is_polar": false, "nearest_neighbours_Å": {"Ni–O": 1.87, "I–O": 1.89, "K–O": 2.72}, "neighbours": {"K": "6 O at 2.72 Å", "Ni": "6 O at 1.87 Å [NiO₆ octahedron, angles 81 to 97°]", "I": "6 O at 1.89 Å [IO₆ octahedron, angles 80 to 97°]", "O": "1 Ni at 1.87 Å, 1 I at 1.89 Å (Ni–O–I 99°) and 1 K at 2.72 Å"}, "lowest_mixture_of_other_formulas": [{"formula": "KIO3", "space_group": "R3", "share_of_atoms": 0.432, "formation_energy_eV_per_atom": -0.994, "structure_is_from": "the Materials Project"}, {"formula": "KNi4O8", "space_group": "C2/m", "share_of_atoms": 0.321, "formation_energy_eV_per_atom": -1.134, "structure_is_by_analogy": true}, {"formula": "O2", "space_group": "C2/m", "share_of_atoms": 0.136, "formation_energy_eV_per_atom": -0.028, "structure_is_from": "the Materials Project"}, {"formula": "Ni(IO3)2", "space_group": "P2_1", "share_of_atoms": 0.111, "formation_energy_eV_per_atom": -0.526, "structure_is_from": "the Materials Project"}], "energy_above_that_mixture_meV_per_atom": -8}, "structure": {"cell": {"a": 4.954, "c": 6.076}, "sites": [["K", "1a", 0, 0, 0], ["Ni", "1d", "1/3", "2/3", 0.5], ["I", "1f", "2/3", "1/3", 0.5], ["O", "6l", 0.0028, 0.3769, 0.6733]], "relaxed_in": "r²SCAN", "before_relaxation": {"source": "a calculated one from the Materials Project", "space_group": "P312", "cell": {"a": 5.021, "c": 6.117}, "sites": [["K", "1a", 0, 0, 0], ["Ni", "1d", "1/3", "2/3", 0.5], ["I", "1f", "2/3", "1/3", 0.5], ["O", "6l", 0.0024, 0.3788, 0.675]]}}, "notes_on_the_results": {"notes": ["Through its 6 O, Ni shares edges with 3 I. Through its 6 O, I shares edges with 3 Ni. That count leaves out K.", "The formation energy is relative to bcc K, ferromagnetic fcc Ni, solid I₂ and O₂ molecules.", "The relaxed crystal is itself among the listed phases, one from the Materials Project, and the Materials Project or the COD lists a sample in its space group.", "No moments survive from a start with parallel spins.", "The band gap is direct, at a point near k = (0.67, −0.33, 0.1). Here k is in the reciprocal axes of the conventional cell."]}, "run_times": {"relaxation_and_ground_state": ["r²SCAN single point, 3 runs (9 atoms): from 7 s (4×4×4 k-mesh) to 14 s (294 k-points) on 4 vCPUs (AMD EPYC), summing to 34 s.", "r²SCAN relaxation (9 atoms, 81 k-points, 6 steps): 11 s on 4 vCPUs (AMD EPYC).", "r²SCAN single point with band energies, 2 runs (9 atoms, 81 k-points): 9 s (bands at 13 k-points) and 21 s (bands at 89 k-points) on 4 vCPUs (AMD EPYC).", "r²SCAN+SOC single point with band energies (9 atoms, 4×4×4 k-mesh, bands at 12 k-points): 16 s on 4 vCPUs (AMD EPYC).", "Together these used 6.1 vCPU-minutes."]}}